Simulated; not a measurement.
{"formula": "La8Zn2Al", "space_group": "C2/m", "property": "Bader charges", "method": {"name": "r²SCAN, with Bader's analysis of the density", "program": "our DFT code", "known_error": "In our tests on over 100 crystals, our DFT code's and VASP's mean charges of an element differed by 0.01 e in the median, and by about 0.3 e at most, in perchlorates, where our DFT code's match a calculation with all the electrons."}, "notes": ["Sites are numbered by element in the order of the structure's list, and are given only where an element's atoms differ by 0.05 e or more.", "A Bader charge is not an oxidation state: in a salt it's usually smaller, and in an alloy it also counts how the atoms share the space.", "Our own script averages the atoms' charges, and gives any maximum of the density on a bond between two like atoms of a non-metal or metalloid to those atoms.", "Electrons between the atoms, as in an electride, count as an atom's unless the density has a maximum there."], "structure": {"cell": {"a": 16.857, "b": 5.423, "c": 8.895, "beta": 121.22}, "sites": [["La", "4i", 0.1, 0, 0.4427], ["La", "4i", 0.1818, 0, 0.9685], ["La", "4i", 0.3598, 0, 0.7995], ["La", "4i", 0.4269, 0, 0.279], ["Zn", "4i", 0.2754, 0, 0.3864], ["Al", "2a", 0, 0, 0]], "relaxed_in": "r²SCAN", "starting_structure": "a calculated one from the Alexandria database"}, "values": {"mean_charges_e": {"La": 0.54, "Zn": -1.32, "Al": -1.69}, "charges_of_unlike_sites_e": {"La1": 0.86, "La2": 0.25, "La3": 0.95, "La4": 0.11}, "mean_basin_volumes_Å3": {"La": 31.2, "Zn": 29.9, "Al": 38.4}}, "ground_state": {"method": "r²SCAN", "program": "our DFT code", "energy_above_hull_meV_per_atom": 44, "magnetic_order": "none"}, "run_times": {"this_property": ["Our DFT code, r²SCAN single point with Bader charges (11 atoms, 270 k-points): 15 s on 16 vCPUs (AMD EPYC)."]}}